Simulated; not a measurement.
{"formula": "LaCuOSe", "space_group": "P4/nmm", "property": "relaxed structure and ground state", "method": {"name": "B3LYP", "program": "dft", "in_general": "The crystal is relaxed with density functional theory in a plane-wave PAW code, using B3LYP, a hybrid functional that was fitted to molecules, with a fifth of exact exchange, with spin. DFT starts from a learned potential's guess (PET-MAD or PET-OMat) where that lies near the starting structure, and from the starting structure too where the guess goes far. A few collinear magnetic orders are tried wherever a moment survives, and the relaxation keeps the starting symmetry unless such an order lowers it. All this is at 0 K, for perfectly ordered crystals, without zero-point energy, spin–orbit coupling, a Hubbard U or long-range dispersion forces. Here r²SCAN relaxes each crystal first and searches its magnetic orders. B3LYP then relaxes it again on a coarser k-mesh, and its energy is corrected to the usual mesh by the change that r²SCAN shows between the two. In HSE06, where we tested it, that leaves an error of about 2 meV per atom in an insulator, and up to 20 in a metal. Where both functionals give a crystal no moments and a gap of over 0.15 eV, and r²SCAN shows that the coarser mesh displaces its structure, that is corrected in the same way."}, "values": {"volume_Å3_per_atom": 19.28, "density_g_per_cm3": 6.41, "formation_energy_eV_per_atom": -2.26, "band_gap_eV": 2.87, "least_direct_gap_eV": 2.87, "magnetic_order": "none"}, "structure": {"origin_choice": 2, "cell": {"a": 4.116, "c": 9.102}, "sites": [["La", "2c", 0.25, 0.25, 0.365], ["Cu", "2a", 0.75, 0.25, 0], ["O", "2b", 0.75, 0.25, 0.5], ["Se", "2c", 0.25, 0.25, 0.8307]], "relaxed_in": "B3LYP", "starting_structure": "a measured one from the Crystallography Open Database", "before_relaxation": {"space_group": "P4/nmm", "origin_choice": 2, "cell": {"a": 4.067, "c": 8.798}, "sites": [["La", "2c", 0.25, 0.25, 0.3602], ["Cu", "2a", 0.75, 0.25, 0], ["O", "2b", 0.75, 0.25, 0.5], ["Se", "2c", 0.25, 0.25, 0.8302]]}}, "measured": ["Measured at an unlisted temperature: a = 4.067 Å and c = 8.798 Å (Ueda and Hosono, Thin Solid Films 411, 115, 2002; COD 1532344). The relaxed volume is 6.0% larger. In the measured cell, the relaxed fractional coordinates put every atom within 0.05 Å of its measured place."], "notes_on_the_results": {"notes": ["Relaxed LaCuOSe: space group P4/nmm, 8 atoms in the primitive cell, 19.28 Å³ per atom, 6.41 g/cm³", "Neighbours: La has 4 O at 2.40 Å and 4 Se at 3.41 Å. Cu has 4 Se at 2.57 Å and 4 Cu at 2.91 Å [CuSe₄ tetrahedron]. O has 4 La at 2.40 Å. Se has 4 Cu at 2.57 Å and 4 La at 3.41 Å. The shortest La–La distance is 3.81 Å and La–Cu 3.91 Å.", "Formation energy: −2.260 eV per atom, from double hcp La (space group P6_3/mmc), fcc Cu (space group Fm-3m), O₂ molecules and trigonal Se (space group P3_121).", "Magnetism: no moments.", "r²SCAN had relaxed the crystal to 18.14 Å³ per atom.", "Band gap (B3LYP): 2.87 eV, direct, at Γ. On this structure r²SCAN's gap is 1.74 eV, and direct."]}, "run_times": {"this_calculation": ["r²SCAN single point, 4 runs (8 atoms): from 5 s (75 k-points) to 9 s (256 k-points) on 4 vCPUs (AMD EPYC), summing to 29 s.", "r²SCAN relaxation (8 atoms, 64 k-points, 5 steps): 7 s on 4 vCPUs (AMD EPYC).", "B3LYP relaxation (8 atoms, 75 k-points, 6 steps): 43 s on 16 vCPUs (AMD EPYC).", "r²SCAN single point with band energies, 2 runs (8 atoms, 64 k-points): 4 s (bands at 3 k-points) and 7 s (bands at 63 k-points) on 4 vCPUs (AMD EPYC).", "B3LYP single point with band energies (8 atoms, 64 k-points, bands at 2 k-points): 24 s on 16 vCPUs (AMD EPYC).", "Together these used 21 vCPU-minutes."]}}